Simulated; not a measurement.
{"formula": "Y2Pd5Ga4", "space_group": "Fmmm", "property": "orbital make-up of the electronic states", "method": {"name": "r²SCAN, with Löwdin's projections of the states", "program": "our DFT code", "known_error": "In our tests on 61 crystals, our DFT code and VASP agreed within 0.05 eV on a centre and 1 point on a share nine times in ten, but another choice of orbitals often changes a share by 10 to 60% of itself, and typically moves a centre by 0.1 eV, or by 0.3 for an early metal's d and 0.7 for a metal's p."}, "notes": ["Our DFT code projects the states on free atoms' orbitals, made orthogonal by Löwdin's method, and our own script averages over energy, so counts and shares are approximate.", "A shell's centre is the mean energy of the middle 80% of its filled states, over all its element's atoms, and its marks are the means around their 10% and 90% points. Its count includes its share of the bonds, so a formally empty shell has one too.", "Energies are from the Fermi level, and states are counted down to −12 eV, or −17 for Y 4d, Ga 4s and Ga 4p. A shell may have gaps between its marks, so its centre is a mean and needn't be a level. Weight in a distant band can pull a mark far out, and the centre too.", "Densities of states are of both spins, and are converged to about 5%, except beside narrow peaks and in dips. Those at the Fermi level are averaged over about 0.1 eV, so beside a steep edge they take in its tail.", "The rest of the states lies in shells that aren't named, such as most elements' outer s, or in no orbital, as between the atoms. Most metals' empty p shells aren't projected on, so their neighbours' counts and shares take in part of that weight.", "The d shell of Y is wide enough to take in part of the neighbours' states, so its weight in the filled states and at the Fermi level can be too high."], "values": {"filled_shells": {"Y 4d": {"electrons_per_atom": 1.8, "centre_eV": -2.65, "lower_mark_eV": -6.8, "upper_mark_eV": -0.3}, "Pd 4d": {"electrons_per_atom": 9.2, "centre_eV": -3.69, "lower_mark_eV": -5.3, "upper_mark_eV": -2.2}, "Ga 4s": {"electrons_per_atom": 1.2, "centre_eV": -7.03, "lower_mark_eV": -9.0, "upper_mark_eV": -2.1}, "Ga 4p": {"electrons_per_atom": 2.2, "centre_eV": -3.29, "lower_mark_eV": -6.5, "upper_mark_eV": -0.5}}, "states_at_the_fermi_level_per_eV_per_atom": 0.54, "mean_states_per_eV_per_atom_in_ranges_from_the_fermi_level": {"−1.5 to 0 eV": 0.37, "−0.3 to 0 eV": 0.45, "0 to 0.3 eV": 0.71, "0 to 1.5 eV": 0.58}, "shares_at_the_fermi_level_percent": {"Ga 4p": 34, "Y 4d": 29, "Pd 4d": 24, "Ga 4s": 3, "the rest": 11}, "states_at_the_fermi_level_per_eV_per_atom_of_its_element": {"Y 4d": 0.86, "Pd 4d": 0.28, "Ga 4s": 0.045, "Ga 4p": 0.5}}, "structure": {"cell": {"a": 5.602, "b": 9.466, "c": 15.252}, "sites": [["Y", "8i", 0, 0, 0.3709], ["Pd", "4a", 0, 0, 0], ["Pd", "8e", 0.25, 0.25, 0], ["Pd", "8f", 0.25, 0.25, 0.25], ["Ga", "16m", 0, 0.1539, 0.1306]], "relaxed_in": "r²SCAN", "starting_structure": "a calculated one from the Alexandria database"}, "ground_state": {"method": "r²SCAN", "program": "our DFT code", "energy_above_hull_meV_per_atom": 100, "magnetic_order": "none"}, "notes_on_the_results": {"notes": ["Within 1.5 eV of the Fermi level the density of states, per eV and atom and averaged over about 0.1 eV, is highest (0.81) at +0.25 eV. It stays above half of that from −0.18 to +1.33 eV. Within 1.5 eV of the Fermi level it is lowest (0.25) at −0.95 eV."]}, "run_times": {"this_property": ["Our DFT code, r²SCAN single point with density of states (11 atoms, 8×8×8 k-mesh, 14×14×14 k-mesh for the density of states): 99 s on 16 vCPUs (Intel Xeon)."]}}